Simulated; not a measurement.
{"formula": "Ba3Ta2S8", "space_group": "P2/m", "property": "Seebeck coefficient against doping and temperature", "of": {"carriers": "electrons"}, "method": {"name": "Boltzmann equation at a constant relaxation time, on HSE06's bands with spin–orbit coupling, as our own script fitted them to its levels and r²SCAN's", "program": "The DFT code and BoltzTraP2 26.3.1", "known_error": "In our tests on 16 doped crystals with gaps under 1 eV in r²SCAN, it missed 66 measured coefficients by 20 μV/K in the median, and nine in ten by under 70. Our checks add no k-points between the lines that a note describes, so a value can occasionally be off by several times what they show, above all where many bands cross near an edge, as in a supercell."}, "notes": ["Each mass is that of one parabolic band with as many electrons and the same conductivity or Seebeck coefficient.", "The values without an axis are for grains of all orientations side by side. In so low a symmetry the axes are the conductivity's principal ones, which are found anew at each doping and temperature.", "While one sign of carrier conducts, the coefficient depends on how the relaxation time changes with energy, and not on its length. The second set of values has scattering in proportion to the density of states, which in doped crystals missed measurements by more, nearly always falling short, and sometimes had the wrong sign.", "The highest power factor is sought among the dopings of 10¹⁷ to 10²¹ per cm³ that give the coefficient the carriers' own sign, and leave the Fermi level within 0.5 eV of the gap.", "Doping only moves the Fermi level in the static crystal's bands, which is crude at 10²¹ per cm³. Phonon drag and polarons are left out, and whether the crystal can be so doped or so heated isn't calculated."], "caution": "The crystal's structure or ground state is in some doubt; see the notes after the results.", "structure": {"cell": {"a": 11.969, "b": 6.859, "c": 12.598, "beta": 108.95}, "sites": [["Ba", "1a", 0, 0, 0], ["Ba", "2m", 0.0949, 0, 0.365], ["Ba", "2m", 0.4555, 0, 0.3095], ["Ba", "2n", 0.2205, 0.5, 0.6564], ["Ba", "2n", 0.3171, 0.5, 0.0363], ["Ta", "1d", 0.5, 0, 0], ["Ta", "1h", 0.5, 0.5, 0.5], ["Ta", "2m", 0.2292, 0, 0.8276], ["Ta", "2n", 0.2329, 0.5, 0.3235], ["S", "2m", 0.1757, 0, 0.6315], ["S", "2m", 0.3208, 0, 0.0461], ["S", "2n", 0.0764, 0.5, 0.3952], ["S", "2n", 0.4441, 0.5, 0.2991], ["S", "4o", 0.1148, 0.257, 0.8465], ["S", "4o", 0.1871, 0.2479, 0.1977], ["S", "4o", 0.3469, 0.254, 0.4845], ["S", "4o", 0.4086, 0.2421, 0.8541]], "relaxed_in": "r²SCAN+rVV10", "starting_structure": "a measured one from the Crystallography Open Database"}, "values": {"net_doping_per_cm3": [1e+18, 1e+19, 1e+20, 1e+21], "seebeck_coefficient_microvolt_per_K": {"300 K": [-404, -214, -73, -12], "600 K": [-500, -304, -131, -18], "900 K": [-554, -358, -172, -27]}, "seebeck_coefficient_with_scattering_by_density_of_states_microvolt_per_K": {"300 K": [-351, -163, -30, 29], "600 K": [-437, -242, -71, 37], "900 K": [-489, -292, -108, 34]}, "seebeck_coefficient_by_axis_microvolt_per_K": {"best conducting": {"300 K": [-404, -214, -75, -25], "600 K": [-504, -309, -139, -36], "900 K": [-565, -369, -186, -46]}, "second": {"300 K": [-404, -214, -71, null], "600 K": [-497, -301, -126, null], "900 K": [-547, -350, -163, -1]}, "third": {"300 K": [-404, -214, -71, 7], "600 K": [-496, -300, -121, 11], "900 K": [-543, -346, -156, 3]}}, "conductivity_over_relaxation_time_1e18_per_ohm_m_s": {"300 K": [0.054, 0.53, 4.4, 16], "600 K": [0.046, 0.45, 3.9, 15], "900 K": [0.037, 0.37, 3.2, 14]}, "conductivity_over_relaxation_time_by_axis_1e18_per_ohm_m_s": {"best conducting": {"300 K": [0.069, 0.68, 5.6, 29], "600 K": [0.059, 0.58, 5.1, 28], "900 K": [0.05, 0.5, 4.5, 25]}, "second": {"300 K": [0.058, 0.57, 4.7, null], "600 K": [0.049, 0.48, 4.1, 12], "900 K": [0.039, 0.38, 3.3, 11]}, "third": {"300 K": [0.034, 0.33, 2.8, 6.3], "600 K": [0.029, 0.28, 2.4, 6.0], "900 K": [0.023, 0.22, 1.9, 5.6]}}, "undoped_seebeck_coefficient_microvolt_per_K": {"600 K": -382, "900 K": -329}, "undoped_seebeck_coefficient_with_scattering_by_density_of_states_microvolt_per_K": {"600 K": -798, "900 K": -584}, "undoped_seebeck_coefficient_by_axis_microvolt_per_K": {"best conducting": {"600 K": -204, "900 K": -203}, "second": {"600 K": -663, "900 K": -601}, "third": {"600 K": -403, "900 K": -268}}, "undoped_conductivity_over_relaxation_time_1e18_per_ohm_m_s": {"600 K": 6.9e-06, "900 K": 0.00096}, "undoped_conductivity_over_relaxation_time_by_axis_1e18_per_ohm_m_s": {"best conducting": {"600 K": 1e-05, "900 K": 0.0014}, "second": {"600 K": 6e-06, "900 K": 0.00081}, "third": {"600 K": 4.8e-06, "900 K": 0.00064}}, "undoped_carriers_of_each_sign_per_cm3": {"600 K": 100000000000000.0, "900 K": 1.8e+16}, "fermi_level_above_the_conduction_band_bottom_eV": {"300 K": [-0.06, 0.01, 0.13, 0.44], "600 K": [-0.17, -0.05, 0.11, 0.42], "900 K": [-0.32, -0.14, 0.07, 0.4]}, "conductivity_mass_in_electron_masses": {"300 K": [0.52, 0.54, 0.65, 1.8], "600 K": [0.62, 0.63, 0.73, 1.8], "900 K": [0.76, 0.77, 0.87, 2.0]}, "seebeck_mass_in_electron_masses": {"300 K": [0.5, 0.5, 0.54, 0.41], "600 K": [0.52, 0.53, 0.54, 0.3], "900 K": [0.54, 0.54, 0.54, 0.3]}, "highest_power_factor_over_relaxation_time_1e10_W_per_m_K2_s": {"300 K": 2.8, "600 K": 6.7, "900 K": 9.6}, "doping_at_that_power_factor_per_cm3": {"300 K": 3e+19, "600 K": 7e+19, "900 K": 1e+20}, "seebeck_coefficient_at_that_power_factor_microvolt_per_K": {"300 K": -135, "600 K": -153, "900 K": -169}, "gap_of_these_bands_eV": 1.35}, "ground_state": {"method": "r²SCAN+rVV10", "program": "dft", "energy_above_hull_meV_per_atom": 0, "magnetic_order": "none"}, "notes_on_the_results": {"notes": ["The bands are r²SCAN's, corrected by a fit to HSE06's own levels at 34 k-points. Near the edges the fit misses a point that is left out of it by about 4 meV, on average.", "The bands have a gap of 1.35 eV, against a gap of 0.92 eV in r²SCAN with spin–orbit coupling.", "Within 0.3 eV of their bottom, the conduction bands have minima at Γ (one valley).", "The sums count the calculated bands' states within 1.2 eV of the band edges, with BoltzTraP2's limit on the Fermi function's argument (fd._FD_XMAX) set to 60. For the second set, our script finds the mean squared velocity at each energy in bins of 0.005 meV, on up to eight randomly shifted k-meshes.", "BoltzTraP2 interpolated the bands from 214 k-points that symmetry leaves distinct, and misses further points near the edges by about 1 meV. The crystal's lattice planes lie up to 11.9 Å apart, so each k-point near a band edge was put on a line of 12 across the zone, at right angles to those planes. As a check, the sums were repeated with lines of half as many, and with a Fourier series that is smoother from one line to the next, each time with other random shifts. That changes the given tables of Seebeck coefficients and conductivities by 5% or less, with a coefficient's size taken as at least 86 μV/K and at most 500. Any that it changes by over 5%, or doesn't give, is null, as is an axis's coefficient wherever its conductivity is. So is any mass or power factor that rests on one, or itself changes by over 10%, or whose best doping isn't settled.", "The undoped values hang on the gap, and the coefficient above all on the assumption that electrons and holes have the same relaxation time. At 600 and 900 K they hold only for a perfect crystal, since a real one's defects can outnumber so few carriers. At 300 K so few carriers cross the gap that they aren't given.", "The remaining notes are on the crystal's structure and ground state.", "At its size, the gap in r²SCAN+rVV10 is typically 20 to 40% too narrow, by our tests, and can be under half the real one."]}, "run_times": {"this_property": ["r²SCAN single point (39 atoms, 12 k-points): 41 s on 4 vCPUs (AMD EPYC).", "r²SCAN single point (39 atoms, 48 k-points): 22 s on 16 vCPUs (AMD EPYC).", "r²SCAN single point with band energies, 3 runs (39 atoms, 32 k-points): from 24 s (bands at 10 k-points) to 54 s (bands at 73 k-points) on 16 vCPUs (AMD EPYC), summing to 1.8 min.", "r²SCAN+SOC single point with band energies, 6 runs (39 atoms, 24 k-points): from 70 s (bands at 9 k-points) to 3.0 min (bands at 31 k-points) on 16 vCPUs, summing to 13 min.", "Gaussian-process model of a hybrid's correction to the bands, 3 runs: 1 to 2 s each on 4 vCPUs (AMD EPYC), summing to 5 s.", "HSE06+SOC single point with band energies, 5 runs (39 atoms, 9 k-points, bands at 6 k-points, light settings): 8.4 to 23 min each on 8 vCPUs, summing to 78 min.", "r²SCAN+SOC single point with band energies, 3 runs (39 atoms, 24 k-points, bands at 49 k-points): 3.3 to 5.4 min each on 16 vCPUs (Intel Xeon), summing to 12 min.", "BoltzTraP2, band interpolation and Boltzmann transport, 3 runs (39 atoms, 26 bands): from 11 s (130 irreducible k-points) to 12 s (214 irreducible k-points) on 4 vCPUs (AMD EPYC), summing to 35 s.", "BoltzTraP2, band interpolation and search for valleys (39 atoms, 26 bands, 73 irreducible k-points): 2 s on 4 vCPUs (AMD EPYC).", "Together these used 18 vCPU-hours."]}}